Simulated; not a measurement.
{"material": "amorphous Ho₀.₇Al₀.₃O₁.₅ on GaN", "family": "amorphous insulators on GaN and silicon carbide", "design": {"channel": "GaN", "host": "Ho", "guest": "Al", "share": 0.3, "nitrogen": 0}, "what": "one cell of amorphous Ho₀.₇Al₀.₃O₁.₅", "formula": "Al12Ho28O60", "method": "Quenched from the melt with the learned potential PET-MAD, which also gave the vibrations, and relaxed with its cell in r²SCAN (our DFT code). The gap with vibrations is from one snapshot, so its difference from the gap at rest is noisy. A gap is at Γ. It passes over one filled level for every 20 anions, and up to as many empty ones that are spread over fewer than ten atoms. The optical permittivity is from r²SCAN in VASP.", "check_against_measurements": {"summary": "Barriers for holes were compared with 18 photoemission values from three groups, mostly of simple oxides on GaN. A change of insulator within one group's values was 0.63 eV off, against 1.03 eV for predicting no change, but among the metal oxides alone it was hardly better than predicting no change. Barriers for electrons failed the same check (1.6 eV off, no better than no change), and oxynitrides, the interface's own dipole and the other properties are unchecked.", "properties": {"barrier for holes": {"bar": "missed, with an error in a change of 0.63 eV, where 0.5 was allowed and predicting no change gives 1.03", "least_change_taken_as_resolved": "0.65 eV"}}, "failed": {"barrier for electrons": "an error in a change of 1.63 eV, against a bar of 0.50 and 1.60 for predicting no change"}}, "known_limit": "Against 12 measured cases on GaN and SiC, ten of this method's conduction edges were within about 0.8 eV, as often high as low. MgO's was about 3 eV too low, and that of an oxide of Al and Ti 1.5 eV too high. So a change in the barrier for electrons between insulators was no better than predicting none. Where our DFT code holds a lanthanide's 4f shell in the core, it uses pslibrary's PAW files with an added f projector. That projector was set by agreement with VASP, so a repeat in VASP isn't wholly independent.", "caveats": ["The learned potential treated Ho as Y. DFT has Ho with its 4f shell in the core, so the edges leave out any 4f levels.", "By our own rule, a cell is partly crystallised if its cations' strongest Bragg peak is over half a perfect crystal's. Glassy ones have 0.15 to 0.4 of it, and some lie between.", "The hybrid's gaps of these glasses can miss those of real films by about 2 eV either way. Silica's is 9.9 eV against a measured 8.9 (Afanas'ev and Stesmans, 2000), and MgO's barriers on GaN are 2.3 eV for holes and 0.1 for electrons, against a measured 1.2 and 2.8 (Supardan and colleagues, 2019)."], "quench_ps": 13.8, "partly_crystallised": false, "density_g_cm3": 7.254, "optical_permittivity_zz": 3.51, "gap_ev": {"r2scan": 4.257, "hse06": 5.254, "dielectric_dependent_pbe0": 6.31, "dielectric_dependent_pbe0_with_vibrations": 6.082}, "cations": {"Al": {"anions_around": 4.333, "median_bond_angstrom": 1.782}, "Ho": {"anions_around": 6.25, "median_bond_angstrom": 2.279}}, "largest_force_left_ev_angstrom": 0.039, "structure_from_learned_potential": {"lattice_angstrom": [[11.15, 0.0, 0.0], [0.0, 11.15, 0.0], [0.0, 0.0, 11.15]], "sites_fractional": [["O", 0.3011, 0.8191, 0.3787], ["Al", 0.9908, 0.9677, 0.2615], ["Ho", 0.9744, 0.4597, 0.9966], ["O", 0.5024, 0.9944, 0.9729], ["Al", 0.2973, 0.9557, 0.3001], ["O", 0.5262, 0.239, 0.9999], ["Ho", 0.1931, 0.8493, 0.6989], ["Al", 0.2535, 0.681, 0.3122], ["O", 0.7613, 0.9801, 0.7617], ["Ho", 0.7346, 0.4269, 0.1891], ["Ho", 0.238, 0.1779, 0.582], ["O", 0.4273, 0.1438, 0.6642], ["O", 0.8028, 0.5898, 0.0986], ["O", 0.8242, 0.6932, 0.3653], ["O", 0.5707, 0.4485, 0.8716], ["Ho", 0.1259, 0.9305, 0.0327], ["O", 0.5594, 0.7143, 0.3123], ["O", 0.2839, 0.3236, 0.4387], ["Ho", 0.0735, 0.1438, 0.8333], ["O", 0.5311, 0.7422, 0.0596], ["O", 0.7771, 0.4018, 0.5968], ["Ho", 0.5493, 0.0731, 0.5199], ["O", 0.8254, 0.7626, 0.873], ["O", 0.1711, 0.2268, 0.2296], ["O", 0.7147, 0.2237, 0.1861], ["O", 0.0579, 0.6182, 0.0614], ["O", 0.1018, 0.5009, 0.8256], ["O", 0.3274, 0.6566, 0.1753], ["O", 0.5483, 0.5792, 0.5668], ["Ho", 0.9163, 0.0622, 0.5529], ["Ho", 0.9796, 0.6731, 0.7827], ["Ho", 0.9447, 0.6756, 0.2024], ["O", 0.3287, 0.0805, 0.3984], ["O", 0.4178, 0.9544, 0.1957], ["O", 0.1108, 0.6742, 0.6165], ["O", 0.2979, 0.8428, 0.0029], ["Ho", 0.5556, 0.1031, 0.1433], ["O", 0.8709, 0.514, 0.8289], ["Ho", 0.6996, 0.8572, 0.3171], ["Ho", 0.4927, 0.3359, 0.6921], ["O", 0.2196, 0.1183, 0.9929], ["O", 0.0391, 0.2718, 0.9841], ["O", 0.3667, 0.7679, 0.6575], ["Ho", 0.7938, 0.9341, 0.965], ["Al", 0.1748, 0.2534, 0.0727], ["O", 0.7109, 0.9594, 0.1447], ["Ho", 0.2293, 0.655, 0.9935], ["Ho", 0.0171, 0.2935, 0.3525], ["Al", 0.24, 0.4177, 0.8009], ["O", 0.6065, 0.8717, 0.5195], ["Ho", 0.7118, 0.8121, 0.6945], ["Ho", 0.4739, 0.4164, 0.3676], ["O", 0.234, 0.395, 0.0536], ["Ho", 0.7111, 0.594, 0.9217], ["O", 0.722, 0.137, 0.5873], ["O", 0.1436, 0.2972, 0.7165], ["Ho", 0.952, 0.3852, 0.6858], ["Ho", 0.1959, 0.5138, 0.5285], ["O", 0.8341, 0.2254, 0.4138], ["O", 0.68, 0.4218, 0.3778], ["O", 0.0181, 0.9064, 0.6179], ["O", 0.5521, 0.2829, 0.5039], ["Ho", 0.4226, 0.4042, 0.0178], ["Al", 0.7773, 0.1341, 0.2978], ["O", 0.7717, 0.3684, 0.9963], ["O", 0.6499, 0.0561, 0.3491], ["Al", 0.7539, 0.1379, 0.7575], ["O", 0.336, 0.5402, 0.8876], ["Ho", 0.3844, 0.1101, 0.8657], ["Al", 0.7156, 0.2929, 0.5015], ["Ho", 0.9814, 0.7588, 0.4892], ["Al", 0.654, 0.2932, 0.9193], ["Al", 0.3018, 0.2194, 0.3176], ["Ho", 0.7331, 0.5669, 0.5009], ["O", 0.7454, 0.1407, 0.9294], ["O", 0.3375, 0.5797, 0.4053], ["O", 0.9593, 0.8621, 0.1461], ["O", 0.9687, 0.0315, 0.9611], ["Al", 0.4917, 0.6543, 0.1818], ["O", 0.6432, 0.2498, 0.7691], ["O", 0.0709, 0.1512, 0.4864], ["Ho", 0.4489, 0.6165, 0.7473], ["O", 0.9034, 0.9302, 0.3903], ["O", 0.0251, 0.4248, 0.5035], ["O", 0.9314, 0.3819, 0.1925], ["O", 0.3506, 0.3041, 0.843], ["Al", 0.4425, 0.8736, 0.054], ["O", 0.8472, 0.6887, 0.6185], ["O", 0.6016, 0.7085, 0.8042], ["O", 0.2195, 0.0427, 0.7451], ["O", 0.1166, 0.79, 0.8688], ["Ho", 0.4565, 0.7395, 0.4824], ["O", 0.3263, 0.4629, 0.6662], ["O", 0.4326, 0.2629, 0.2433], ["Ho", 0.8746, 0.1972, 0.0609], ["O", 0.9252, 0.1091, 0.2344], ["O", 0.9087, 0.1898, 0.7275], ["O", 0.5299, 0.4987, 0.1738], ["O", 0.0993, 0.6657, 0.3418], ["O", 0.1494, 0.9633, 0.2386]]}, "structure_after_r2scan": {"lattice_angstrom": [[10.984, 0.291, -0.076], [0.291, 11.093, -0.127], [-0.076, -0.127, 11.097]], "sites_fractional": [["O", 0.3015, 0.8199, 0.3805], ["Al", 0.9974, 0.9638, 0.2574], ["Ho", 0.9662, 0.4645, 0.9999], ["O", 0.5089, 0.9899, 0.9706], ["Al", 0.3063, 0.9526, 0.2988], ["O", 0.5258, 0.2376, 0.9953], ["Ho", 0.1854, 0.846, 0.7078], ["Al", 0.2521, 0.6828, 0.314], ["O", 0.7641, 0.9789, 0.7655], ["Ho", 0.7348, 0.4306, 0.192], ["Ho", 0.2393, 0.1739, 0.5813], ["O", 0.4314, 0.1435, 0.663], ["O", 0.8057, 0.5901, 0.1029], ["O", 0.8203, 0.6929, 0.3669], ["O", 0.5647, 0.4543, 0.8707], ["Ho", 0.1397, 0.9399, 0.0312], ["O", 0.5583, 0.7102, 0.3167], ["O", 0.275, 0.322, 0.4397], ["Ho", 0.0782, 0.1485, 0.8318], ["O", 0.5394, 0.7286, 0.0608], ["O", 0.7743, 0.4027, 0.5985], ["Ho", 0.5504, 0.0753, 0.5136], ["O", 0.8158, 0.7632, 0.8781], ["O", 0.1708, 0.2242, 0.2283], ["O", 0.7134, 0.2251, 0.1836], ["O", 0.0577, 0.6122, 0.0708], ["O", 0.092, 0.5, 0.8274], ["O", 0.3245, 0.6639, 0.1741], ["O", 0.5498, 0.5845, 0.5735], ["Ho", 0.919, 0.0626, 0.5464], ["Ho", 0.9725, 0.6709, 0.7856], ["Ho", 0.9424, 0.6872, 0.2023], ["O", 0.3383, 0.0782, 0.3988], ["O", 0.4256, 0.947, 0.1918], ["O", 0.1056, 0.6705, 0.6231], ["O", 0.308, 0.8379, 0.9854], ["Ho", 0.5584, 0.1018, 0.1392], ["O", 0.8613, 0.5175, 0.832], ["Ho", 0.6909, 0.8545, 0.3163], ["Ho", 0.4884, 0.3335, 0.6918], ["O", 0.2302, 0.121, 0.9908], ["O", 0.0422, 0.2778, 0.9825], ["O", 0.3583, 0.7637, 0.6573], ["Ho", 0.8099, 0.9381, 0.9687], ["Al", 0.1799, 0.2574, 0.0735], ["O", 0.7129, 0.9488, 0.1428], ["Ho", 0.2214, 0.6582, 0.9952], ["Ho", 0.017, 0.2905, 0.3554], ["Al", 0.2355, 0.4205, 0.7961], ["O", 0.6022, 0.8742, 0.5186], ["Ho", 0.7015, 0.8147, 0.7032], ["Ho", 0.4733, 0.4132, 0.3628], ["O", 0.2379, 0.3969, 0.0619], ["Ho", 0.6996, 0.6031, 0.9295], ["O", 0.7244, 0.1343, 0.585], ["O", 0.1431, 0.2972, 0.713], ["Ho", 0.9495, 0.3875, 0.6882], ["Ho", 0.1923, 0.5129, 0.5215], ["O", 0.8354, 0.223, 0.414], ["O", 0.6767, 0.4205, 0.3797], ["O", 0.0159, 0.9062, 0.6174], ["O", 0.5493, 0.2852, 0.5039], ["Ho", 0.4214, 0.4081, 0.0136], ["Al", 0.7785, 0.1333, 0.2947], ["O", 0.7682, 0.3728, 0.9999], ["O", 0.6523, 0.0576, 0.3448], ["Al", 0.7595, 0.1364, 0.7568], ["O", 0.3263, 0.5418, 0.8849], ["Ho", 0.3906, 0.1105, 0.8626], ["Al", 0.714, 0.2933, 0.5025], ["Ho", 0.9748, 0.756, 0.4937], ["Al", 0.6553, 0.2935, 0.921], ["Al", 0.3033, 0.217, 0.3187], ["Ho", 0.7315, 0.5674, 0.5017], ["O", 0.7527, 0.1438, 0.9313], ["O", 0.3385, 0.5769, 0.4042], ["O", 0.9704, 0.8649, 0.1324], ["O", 0.9804, 0.0396, 0.9588], ["Al", 0.4902, 0.6522, 0.1848], ["O", 0.6467, 0.2531, 0.7685], ["O", 0.0741, 0.1452, 0.4835], ["Ho", 0.4455, 0.6148, 0.7499], ["O", 0.9102, 0.9244, 0.3831], ["O", 0.018, 0.4289, 0.5038], ["O", 0.9301, 0.3729, 0.1932], ["O", 0.3495, 0.3055, 0.8412], ["Al", 0.4521, 0.8674, 0.0455], ["O", 0.841, 0.6915, 0.6222], ["O", 0.5892, 0.7166, 0.8084], ["O", 0.2242, 0.0407, 0.7428], ["O", 0.1065, 0.79, 0.8757], ["Ho", 0.4555, 0.7409, 0.4883], ["O", 0.3213, 0.4634, 0.6633], ["O", 0.4348, 0.2551, 0.2458], ["Ho", 0.8825, 0.2036, 0.0637], ["O", 0.928, 0.1064, 0.232], ["O", 0.9119, 0.1897, 0.7242], ["O", 0.5271, 0.4938, 0.1755], ["O", 0.0972, 0.669, 0.3458], ["O", 0.1578, 0.9622, 0.2335]]}, "run_times": ["r²SCAN and HSE06 on the channel's crystal in our DFT code (4 atoms): 11 s on 16 vCPUs (Intel Xeon).", "melt, quench and vibrations of the glass with PET-MAD, 6 runs (100 atoms): 816 to 1,020 s each on 4 vCPUs (Intel Xeon).", "r²SCAN relaxation of the glass in our DFT code, 6 runs (100 atoms): 86 to 405 s each on 16 vCPUs (AMD EPYC).", "levels of the glass in our DFT code, once with HSE06 and twice with dielectric-dependent PBE0, 6 runs (100 atoms): 172 to 600 s each on 16 vCPUs (AMD EPYC, Intel Xeon).", "melt and quench of the insulator on the channel with PET-MAD, 10 runs (287 atoms): 659 to 1,986 s each on 16 vCPUs (AMD EPYC, Intel Xeon).", "r²SCAN relaxation of the stack in our DFT code, 10 runs (377 atoms): 459 to 1,254 s each on 16 vCPUs (AMD EPYC, Intel Xeon)."]}